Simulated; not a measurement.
{"formula": "C8H14N4O4", "space_group": "P-1", "property": "refractive index and optical absorption", "method": {"name": "r²SCAN+rVV10 by independent particles, moved to HSE06's gap, without excitons, local fields, phonons or spin–orbit coupling", "program": "dft", "known_error": "In our tests on three crystals of molecules or rare-gas atoms the refractive index was 6 to 9% too high, partly because their relaxed cells are denser than the measured ones."}, "notes": ["Local fields, which are strong in a molecule or a molecular ion, would lower the index most along its bonds, and can halve the birefringence, though they hardly changed a carbonate's.", "The onsets rest on HSE06's gap, which is too narrow in such crystals, and leave out excitons, which lower a real edge and so take back much of that error, or reverse it. In our two tests, that gap lay 0.3 and 0.4 eV above the measured edge of absorption.", "Coordinates of k are in the reciprocal axes of the conventional cell.", "The remaining notes are on the crystal's structure and ground state.", "In a crystal of molecules, the gap in r²SCAN+rVV10 was typically 35 to 45% narrower than by G₀W₀ in our tests."], "structure": {"cell": {"a": 8.217, "b": 8.372, "c": 8.082, "alpha": 103.9, "beta": 102.98, "gamma": 94.11}, "sites": [["C", "2i", 0.0114, 0.4954, 0.2761], ["C", "2i", 0.1033, 0.4017, 0.8141], ["C", "2i", 0.1562, 0.1495, 0.4081], ["C", "2i", 0.2891, 0.2722, 0.5045], ["C", "2i", 0.3262, 0.0387, 0.5923], ["C", "2i", 0.3766, 0.908, 0.6737], ["C", "2i", 0.3896, 0.1496, 0.1082], ["C", "2i", 0.3968, 0.2026, 0.6208], ["H", "2i", 0.0617, 0.5984, 0.6876], ["H", "2i", 0.0466, 0.1524, 0.3067], ["H", "2i", 0.0794, 0.4311, 0.1832], ["H", "2i", 0.1035, 0.5742, 0.3906], ["H", "2i", 0.1035, 0.8996, 0.4075], ["H", "2i", 0.1343, 0.7642, 0.1363], ["H", "2i", 0.1742, 0.1513, 0.9213], ["H", "2i", 0.1977, 0.9665, -0.0042], ["H", "2i", 0.2382, 0.6666, 0.0124], ["H", "2i", 0.3049, 0.3977, 0.4925], ["H", "2i", 0.3922, 0.3676, 0.0425], ["H", "2i", 0.3994, 0.9377, 0.1841], ["H", "2i", 0.4247, 0.6578, 0.802], ["H", "2i", 0.5124, 0.264, 0.7153], ["O", "2i", 0.0494, 0.2501, 0.7909], ["O", "2i", 0.2269, 0.7789, 0.0809], ["O", "2i", 0.245, 0.4706, 0.9132], ["O", "2i", 0.2897, 0.7723, 0.639], ["N", "2i", 0.18, 1.0103, 0.4619], ["N", "2i", 0.239, 0.0863, 0.0031], ["N", "2i", 0.4587, 0.2999, 0.1183], ["N", "2i", 0.469, 0.0509, 0.2038]], "relaxed_in": "r²SCAN+rVV10", "starting_structure": "a measured one from the Crystallography Open Database"}, "values": {"refractive_index_at_long_wavelengths": 1.7, "electronic_permittivity": 2.88, "refractive_index_at_589_nm": 1.74, "refractive_index_at_589_nm_by_polarisation": {"at 38° from c": 1.48, "at 48° from a": 1.8, "at 31° from b": 1.92}, "birefringence_at_long_wavelengths": 0.368, "birefringence_at_589_nm": 0.437, "abbe_number": 20, "onset_of_direct_absorption_at_1_per_μm_eV": 3.97, "onset_above_band_gap_eV": 0.06, "onset_of_direct_absorption_at_10_per_μm_eV": 4.23, "direct_absorption_at_589_nm_per_μm": 0, "efficiency_of_an_ideal_solar_cell_0.5_μm_thick_by_direct_absorption_percent": 0.0}, "ground_state": {"method": "r²SCAN+rVV10", "program": "dft", "energy_above_hull_meV_per_atom": 114, "magnetic_order": "none"}, "notes_on_the_results": {"notes": ["Every transition is moved up by 0.72 eV, which makes the least direct gap 3.97 eV, as in HSE06. The band gap in HSE06 is 3.91 eV, and without phonons nothing is absorbed between the two.", "The transition across r²SCAN+rVV10's least direct gap, at the zone-boundary point k = (0, 0, 0.5), is forbidden or nearly so: its Kane energy 2|p|²/m is under 0.01 eV. The first transition at that point whose mean Kane energy is 1 eV or more lies 0.28 eV higher.", "Some polarisation reaches 1 per μm at 3.97 eV, and each has done so by 4.48 eV. But they don't all reach it at once until 5.28 eV.", "Up to 11 eV, the mean ε₂, smoothed by 0.1 eV, has peaks of 5.0 at 4.4 eV, 1.3 at 5.9 eV, 3.3 at 7.6 eV and 1.5 at 9.4 eV.", "The remaining notes are on the crystal's structure and ground state.", "Its volume ends 8% smaller than in the measured structure from which it began. The calculation leaves out thermal and zero-point expansion."]}, "run_times": {"this_property": ["HSE06 single point with band energies (60 atoms, 18 k-points, bands at 6 k-points): 39 s on 32 vCPUs (Intel Xeon).", "r²SCAN+rVV10 single point with independent-particle optics (60 atoms, 36 k-points, 224 bands, k·p interpolation between the k-points): 56 s on 16 vCPUs (Intel Xeon).", "r²SCAN+rVV10 single point with independent-particle optics (60 atoms, 36 k-points, 1 k-point for the optics, 81 empty bands): 28 s on 16 vCPUs (AMD EPYC).", "Together these used 43 vCPU-minutes."]}}